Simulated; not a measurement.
{"formula": "Y8C3NSe4", "space_group": "R-3m", "property": "plasma frequency and Fermi velocity", "method": {"name": "r²SCAN", "program": "The DFT code and BoltzTraP2 26.3.1", "known_error": "In our tests on 28 metals, its plasma frequencies missed the measured ones by 13% in the median and were mostly too high, most of all in the magnets Fe and FeSn, at 1.7 and 2.6 times the measured."}, "notes": ["BoltzTraP2 interpolated the bands from 85 irreducible k-points. The sums over the Fermi surface are at 300 K, without spin–orbit coupling. The plasma frequency is Drude's, unscreened. All electrons are taken to have one mean free path λ, which isn't calculated. Correlations that make electrons heavier are left out."], "structure": {"cell": {"a": 7.491, "c": 19.578}, "sites": [["Y", "6c", 0, 0, 0.2352], ["Y", "18h", 0.166, 0.834, 0.0992], ["C", "9d", 0.5, 0, 0.5], ["N", "3b", 0, 0, 0.5], ["Se", "3a", 0, 0, 0], ["Se", "9e", 0.5, 0, 0]], "relaxed_in": "r²SCAN", "starting_structure": "a calculated one from the Alexandria database"}, "values": {"plasma_frequency_eV": 2.93, "rms_fermi_velocity_1e5_m_per_s": 6.45, "resistivity_times_mean_free_path_1e-16_ohm_m2": 37.3, "lowest_plasma_frequency_eV": 2.6, "highest_plasma_frequency_eV": 3.08, "resistivity_times_mean_free_path_along_best_axis_1e-16_ohm_m2": 34.5, "resistivity_times_mean_free_path_along_worst_axis_1e-16_ohm_m2": 44.6}, "ground_state": {"method": "r²SCAN", "program": "dft", "energy_above_hull_meV_per_atom": 4, "magnetic_order": "none"}, "notes_on_the_results": {"notes": ["The plasma frequency is 3.08 eV in the ab plane and 2.60 along c, with a root mean square of 2.93. On their own k-mesh, these sums have 0.16 states per eV and atom at the Fermi level.", "The resistivity times λ is 34.5 × 10⁻¹⁶ Ω m² in the ab plane and 44.6 along c, with a harmonic mean of 37.3."]}, "run_times": {"this_property": ["r²SCAN single point with band energies, 3 runs (16 atoms, 162 k-points): from 11 s (bands at 40 k-points) to 39 s (bands at 320 k-points) on 16 vCPUs (AMD EPYC), summing to 62 s.", "BoltzTraP2, band interpolation and Boltzmann transport, 2 runs (16 atoms, 3 bands): 3 s (40 irreducible k-points) and 3 s (85 irreducible k-points) on 4 vCPUs (AMD EPYC).", "Together these used 17 vCPU-minutes."]}}